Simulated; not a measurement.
{"formula": "Sc2Hf3N4", "space_group": "P-3m1", "property": "electric field gradients and quadrupole couplings", "method": {"name": "r²SCAN", "program": "dft", "known_error": "In our tests on 74 crystals, 83 quadrupole couplings of various elements lay typically 10% from the measured ones, and within 25% four times in five, though small ones can be far off."}, "notes": ["The gradients are for atoms at rest. Vzz is the tensor's principal value of largest size. A coupling is the size of eQVzz/h, for the isotope's tabulated quadrupole moment Q (Stone, IAEA, INDC(NDS)-0833, 2021). A site's number counts its element's sites in the structure's order.", "Spin–orbit coupling is left out, which can move the gradients at and beside Hf. In our tests it moved some heavy elements' by next to nothing, and Bi's in Bi₂Se₃ by over half."], "caution": "Some of these results are doubtful; see the notes after them.", "values": {"sites": {"Sc": {"Vzz_1e21_V_per_m2": 0.16, "asymmetry": 0.0, "Vzz_axis": "along c", "isotope": "45Sc", "quadrupole_coupling_size_MHz": 0.864, "highest_NQR_line_MHz": 0.185}, "Hf1": {"Vzz_1e21_V_per_m2": 2.26, "asymmetry": 0.0, "isotope": "177Hf", "quadrupole_coupling_size_MHz": 184, "highest_NQR_line_MHz": 39.4}, "Hf2": {"Vzz_1e21_V_per_m2": -1.8, "asymmetry": 0.0, "isotope": "177Hf", "quadrupole_coupling_size_MHz": 147, "highest_NQR_line_MHz": 31.5}, "N1": {"Vzz_1e21_V_per_m2": 0.01}, "N2": {"Vzz_1e21_V_per_m2": -0.2, "asymmetry": 0.0, "isotope": "14N", "quadrupole_coupling_size_MHz": 0.099, "highest_NQR_line_MHz": 0.075}}}, "structure": {"cell": {"a": 3.199, "c": 12.966}, "sites": [["Sc", "2d", "1/3", "2/3", 0.2038], ["Hf", "1a", 0, 0, 0], ["Hf", "2d", "1/3", "2/3", 0.5992], ["N", "2c", 0, 0, 0.3006], ["N", "2d", "1/3", "2/3", 0.9038]], "relaxed_in": "r²SCAN", "starting_structure": "a calculated one from the Alexandria database"}, "ground_state": {"method": "r²SCAN", "program": "dft", "energy_above_hull_meV_per_atom": 11, "magnetic_order": "none"}, "notes_on_the_results": {"notes": ["At Hf1, Hf2, N1 and N2, a coarser mesh of k-points may change the gradient by up to a quarter, or by 0.04 × 10²¹ V/m² where it is small.", "At N1 the asymmetry comes out as 0.00, and 14N's coupling and highest NQR line as 0.0034 and 0.0026 MHz. Only Vzz is given as a value, and it shows only that the gradient is near zero, since in a metal so small a one may be mostly the k-mesh's noise."]}, "run_times": {"this_property": ["r²SCAN single point with electric field gradients, 2 runs (9 atoms): 10 s (2,000 k-points) and 20 s (4,500 k-points) on 16 vCPUs (AMD EPYC)."]}}